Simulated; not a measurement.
{"subject": "A step of wet etching: the Si–P bond of SiH₂(OH)–PH₂, attacked in water by HF, with 3 further water molecules", "context": "The cluster is a free molecule that stands for one site of phosphorus-doped silicon, with no lattice to hold it. The etchant is met in dilute HF. Clusters and etchants are crossed systematically, so this needn't be a workable etch, and one step's rate isn't a film's etch rate.", "cluster_smiles": "O[SiH2:1][PH2:2]", "etchant_smiles": "[FH:3]", "numbered_atoms": "1 is the centre, 2 leaves it, and 3 or an atom like it attacks. Protons on N, O, S and halogens are free to move, so the names are of the starting forms.", "total_charge": 0, "method": {"search": "A learned potential (OrbMol-v2), with a correction for the solvent that we fitted to DFT, searched at random for the complexes, intermediates and saddles, with protons passing directly or by way of the other molecules. It kept only paths on which the named etchant breaks the named bond, though a water may bind the centre too, and which leave the cluster's other bonds whole. So an attack by another of the molecules, on another bond or on a capping group may be faster. Most of that search ran on a quicker network that we taught to copy the potential, which then refined the lowest. All structures are closed shells, so no path by way of radicals, or of the solid's own electrons and holes, was searched.", "structures_and_vibrations": "B3LYP-D4 in PySCF, in a C-PCM continuum of water with SMD's radii (but at least 2 Å for metals), then converged the lowest candidates, followed each saddle downhill to both its ends by relaxations in short steps, and gave the vibrations, by differences of its forces. Its basis is def2-SVP on H to F, and def2-TZVP on heavier atoms without the main groups' f functions, with diffuse functions on N, chalcogens and halogens. Every structure, vibration and energy here is from DFT or beyond. ", "energies": "Final energies are single points by PySCF, in the def2-TZVPD basis with density fitting, in SMD's continuum of water at 25 °C, with SMD18's radii for Br and I and at least 2 Å for each metal. Elements past Kr have def2's scalar-relativistic core potentials, and there is no other relativity, no spin–orbit coupling and no counterpoise correction. The second continuum is C-PCM, with 1.2 times the van der Waals radii (1.32 Å for H, and at least 2.4 Å for metals) and no surface tensions. The values in a vacuum are on the same structures. There most ions with two or more negative charges don't bind their last electrons, which only the basis holds in. CCSD(T) is a composite estimate of its basis limit in a vacuum, with ωB97M-V's solvation energy added: Hartree–Fock in quadruple zeta, MP2's correlation extrapolated from triple and quadruple zeta (both by PySCF), and Psi4's DLPNO-CCSD(T) less its local MP2 in triple zeta, with its normal cut-offs, but for a tight one on pairs and looser ones on triples. The bases are jun-cc-pV(n+d)Z for H, B to F and Al to Cl, cc-pwCVnZ for the d block, and aug-cc-pwCVnZ less its highest diffuse shell for the heavier p block, with core potentials from Cu on. The d block's outer cores and the heavier p block's d shells are correlated, and other cores are frozen. On 14 small reactions of ours, the local approximation was 0.014 eV (0.6% of their mean size) from canonical CCSD(T) on average, and at most 0.04 eV (3%), and bound every complex a little too weakly.", "charges_and_bond_orders": "Charges, Wiberg's bond orders (both in intrinsic atomic orbitals) and frontier levels are ωB97M-V's in SMD. Atoms are numbered by their lines in that point's own structure, and angles are in degrees.", "free_energies": "A free energy adds to each method's energy the zero-point and thermal terms of a rigid rotor and harmonic oscillator, with Grimme's free-rotor entropy for soft modes, at 1 mol/L. Each state is the lowest arrangement that was found for it, with no symmetry number or entropy of conformers, so values are for one bond. Changes of conformer and of hydrogen bonds, the moves of protons away from an intermediate's centre or within the reactants' and products' complexes, and a metal's uptake of water are all taken to be fast.", "barriers_and_rates": "The barrier is the largest rise in free energy along the path, from the separate reactants, their complex, or any intermediate that is reached before that rise's top. B3LYP-D4, with estimated thermal terms, judges which minima off the path are so reached. But where such a minimum seemed deep enough to raise the barrier, and its way in lay within about 30 kJ/mol of that top, ωB97M-V at 25 °C settles it for all methods. Every method's barrier is along the path that is lowest by ωB97M-V, which needn't be its own lowest. Rates are Eyring's, with no tunnelling or recrossing. The continuum is that of pure water at 25 °C at every temperature, which is a rough stand-in for a hot or concentrated bath, and its own entropy is counted in the energy. Bringing molecules together costs a gas's entropy here, so a barrier from the separate reactants probably grows too fast with temperature, by roughly 15 kJ/mol in 100 K, and these rates give no reliable activation energy."}, "known_errors": "These calculations missed their check against measurements, in every method. On 31 measured rates of molecules in water, ωB97M-V's barriers are 13 kJ/mol (17%) off on average, which is over a hundredfold in rate. It orders 49 of 53 clearly different pairs of molecules' rates rightly, but its differences are about as far off as the measured ones are large. Against 19 etch rates of Si, Ge and their compounds, each taken as one site's barrier, it's 27 kJ/mol (30%) off, and orders only 16 of 21 clear pairs rightly, so it doesn't predict selectivities. Its 22 activation energies are 30 kJ/mol (51%) too low on average. No molecule tested an oxidation, fluoride's attack on Si, or any bond of Si or Ge but Si–O, and nothing tested HfO₂, ZrO₂, a low-k film or any III–V compound but AlN. In our own tests, three new searches in place of the one, with an earlier and less thorough way of following them up, moved 102 barriers by 4 kJ/mol (6%) on average, 13 of them by over 10, and by at most 26. Converging and vibrating the structures again in a triple-zeta basis on every atom moved 21 smaller cases' barriers by 1.2 kJ/mol (1.4%) on average, and by at most 4. The forces leave out the grid's response. Adding it, on a finer grid, moved 34 structures' free energies by 0.3 kJ/mol on average (0.4% of a typical barrier), and by at most 3.", "separate_reactants": {"about": "The zero of every level is the cluster alone at 1 mol/L, and the etchant together with its waters at 1 mol/L, each in the continuum.", "cluster": {"centre": "Si2", "centre's_charge": 1.01, "centre's_neighbours": [{"atoms": "Si2–P3", "group": "PH₂, which leaves", "length_ang": 2.26, "bond_order": 0.98, "charge": -0.17}, {"atoms": "Si2–O1", "group": "OH", "length_ang": 1.663, "bond_order": 0.74, "charge": -0.91, "hydrogen_bonds_accepted": 0, "angle_from_the_leaving_atom": 115}, {"atoms": "Si2–H5", "group": "H", "length_ang": 1.486, "bond_order": 0.89, "charge": -0.18, "angle_from_the_leaving_atom": 107}, {"atoms": "Si2–H6", "group": "H", "length_ang": 1.48, "bond_order": 0.92, "charge": -0.16, "angle_from_the_leaving_atom": 109}], "highest_filled_eV": -9.436, "lowest_empty_eV": 1.012}, "etchant_with_its_waters": {"molecules": "HF + 3 H₂O", "highest_filled_eV": -11.694}}, "mechanism": "associative: the centre takes a new group, and the bond breaks afterwards", "lowest_path_found": [{"point": "the reactants' complex", "molecules": "SiH₅PO + HF + 3 H₂O", "free_energy_at_25_C_kJ_per_mol": {"ωB97M-V": 25.9, "PBE0-D3(BJ)": 18.9, "r²SCAN-D4": 20.5, "LC-ωPBE-D3(BJ)": 23.7, "CCSD(T)": 27.1, "ωB97M-V in C-PCM": 24.8}, "energy_without_thermal_terms_by_ωB97M-V_kJ_per_mol": -24.4, "centre": "Si2", "centre's_charge": 1.01, "centre's_neighbours": [{"atoms": "Si2–P3", "group": "PH₂, which leaves", "length_ang": 2.269, "bond_order": 0.95, "charge": -0.18}, {"atoms": "Si2–O1", "group": "OH", "length_ang": 1.657, "bond_order": 0.75, "charge": -0.91, "hydrogen_bonds_accepted": 1, "angle_from_the_leaving_atom": 110}, {"atoms": "Si2–H9", "group": "H", "length_ang": 1.485, "bond_order": 0.89, "charge": -0.18, "angle_from_the_leaving_atom": 112}, {"atoms": "Si2–H10", "group": "H", "length_ang": 1.481, "bond_order": 0.92, "charge": -0.16, "angle_from_the_leaving_atom": 108}]}, {"point": "saddle 1", "what": "Between the two ends of its descents, Si2–F4 forms, H15 moves from F4 to O5 and H18 moves from O5 to O7.", "unstable_mode_per_cm": "541i", "that_mode_mostly_changes": ["O7–H18", "O5–H18"], "free_energy_at_25_C_kJ_per_mol": {"ωB97M-V": 54.3, "PBE0-D3(BJ)": 54.2, "r²SCAN-D4": 47.0, "LC-ωPBE-D3(BJ)": 52.4, "CCSD(T)": 67.8, "ωB97M-V in C-PCM": 62.2}, "energy_without_thermal_terms_by_ωB97M-V_kJ_per_mol": -0.3, "centre": "Si2", "centre's_charge": 1.03, "centre's_neighbours": [{"atoms": "Si2–P3", "group": "PH₂, which leaves", "length_ang": 2.291, "bond_order": 0.91, "charge": -0.23}, {"atoms": "Si2–O1", "group": "OH", "length_ang": 1.777, "bond_order": 0.55, "charge": -0.92, "hydrogen_bonds_accepted": 1, "angle_from_the_leaving_atom": 95}, {"atoms": "Si2–F4", "group": "F", "length_ang": 1.91, "bond_order": 0.33, "charge": -0.65, "hydrogen_bonds_accepted": 1, "angle_from_the_leaving_atom": 85}, {"atoms": "Si2–H9", "group": "H", "length_ang": 1.483, "bond_order": 0.88, "charge": -0.21, "angle_from_the_leaving_atom": 121}, {"atoms": "Si2–H10", "group": "H", "length_ang": 1.485, "bond_order": 0.89, "charge": -0.2, "angle_from_the_leaving_atom": 119}], "other_changing_bonds": [{"atoms": "F4–H15", "length_ang": 1.526, "bond_order": 0.15}, {"atoms": "O5–H18", "length_ang": 1.199, "bond_order": 0.43}, {"atoms": "O7–H18", "length_ang": 1.221, "bond_order": 0.41}]}, {"point": "intermediate 1", "what": "an adduct", "molecules": "SiH₅POF⁻ + H₃O⁺ + 2 H₂O", "free_energy_at_25_C_kJ_per_mol": {"ωB97M-V": 53.8, "PBE0-D3(BJ)": 49.8, "r²SCAN-D4": 44.8, "LC-ωPBE-D3(BJ)": 54.2, "CCSD(T)": 59.4, "ωB97M-V in C-PCM": 59.8}, "energy_without_thermal_terms_by_ωB97M-V_kJ_per_mol": -9.8, "centre": "Si2", "centre's_charge": 1.09, "centre's_neighbours": [{"atoms": "Si2–P3", "group": "PH₂, which leaves", "length_ang": 2.288, "bond_order": 0.89, "charge": -0.21}, {"atoms": "Si2–O1", "group": "OH", "length_ang": 1.733, "bond_order": 0.62, "charge": -0.85, "hydrogen_bonds_accepted": 1, "angle_from_the_leaving_atom": 117}, {"atoms": "Si2–F4", "group": "F", "length_ang": 1.802, "bond_order": 0.37, "charge": -0.66, "hydrogen_bonds_accepted": 1, "angle_from_the_leaving_atom": 88}, {"atoms": "Si2–H9", "group": "H", "length_ang": 1.493, "bond_order": 0.86, "charge": -0.22, "angle_from_the_leaving_atom": 123}, {"atoms": "Si2–H10", "group": "H", "length_ang": 1.539, "bond_order": 0.79, "charge": -0.3, "angle_from_the_leaving_atom": 92}]}, {"point": "saddle 2", "what": "Between the two ends of its descents, Si2–P3 breaks and H16 moves from O6 to P3.", "unstable_mode_per_cm": "954i", "that_mode_mostly_changes": ["O6–H16", "P3–H16"], "free_energy_at_25_C_kJ_per_mol": {"ωB97M-V": 53.4, "PBE0-D3(BJ)": 45.6, "r²SCAN-D4": 39.9, "LC-ωPBE-D3(BJ)": 49.5, "CCSD(T)": 58.1, "ωB97M-V in C-PCM": 53.4}, "energy_without_thermal_terms_by_ωB97M-V_kJ_per_mol": 9.5, "note": "By ωB97M-V, with the thermal terms, it lies under a neighbouring minimum, and so is no barrier from that side.", "centre": "Si2", "centre's_charge": 1.22, "centre's_neighbours": [{"atoms": "Si2–P3", "group": "PH₂, which leaves", "length_ang": 2.478, "bond_order": 0.6, "charge": -0.15}, {"atoms": "Si2–O1", "group": "OH", "length_ang": 1.699, "bond_order": 0.67, "charge": -0.89, "hydrogen_bonds_accepted": 1, "angle_from_the_leaving_atom": 86}, {"atoms": "Si2–F4", "group": "F", "length_ang": 1.728, "bond_order": 0.46, "charge": -0.67, "hydrogen_bonds_accepted": 0, "angle_from_the_leaving_atom": 177}, {"atoms": "Si2–H9", "group": "H", "length_ang": 1.484, "bond_order": 0.86, "charge": -0.22, "angle_from_the_leaving_atom": 90}, {"atoms": "Si2–H10", "group": "H", "length_ang": 1.486, "bond_order": 0.85, "charge": -0.23, "angle_from_the_leaving_atom": 87}], "other_changing_bonds": [{"atoms": "P3–H16", "length_ang": 1.775, "bond_order": 0.47}, {"atoms": "O6–H16", "length_ang": 1.187, "bond_order": 0.44}], "other_imaginary_modes_counted_as_real_per_cm": ["64i"]}, {"point": "the products' complex", "molecules": "SiH₃OF + H₃P + 3 H₂O", "free_energy_at_25_C_kJ_per_mol": {"ωB97M-V": -70.4, "PBE0-D3(BJ)": -56.2, "r²SCAN-D4": -64.8, "LC-ωPBE-D3(BJ)": -60.4, "CCSD(T)": -71.3, "ωB97M-V in C-PCM": -74.3}, "energy_without_thermal_terms_by_ωB97M-V_kJ_per_mol": -111.0, "centre": "Si2", "centre's_charge": 1.44, "centre's_neighbours": [{"atoms": "Si2–P3", "group": "PH₃, which leaves", "length_ang": 4.174, "bond_order": 0, "charge": 0.04}, {"atoms": "Si2–O1", "group": "OH", "length_ang": 1.627, "bond_order": 0.81, "charge": -0.91, "hydrogen_bonds_accepted": 1}, {"atoms": "Si2–F4", "group": "F", "length_ang": 1.628, "bond_order": 0.6, "charge": -0.6, "hydrogen_bonds_accepted": 0}, {"atoms": "Si2–H9", "group": "H", "length_ang": 1.476, "bond_order": 0.88, "charge": -0.2}, {"atoms": "Si2–H10", "group": "H", "length_ang": 1.472, "bond_order": 0.89, "charge": -0.19}]}], "barrier": {"at_25_C_kJ_per_mol": {"ωB97M-V": 54.3, "PBE0-D3(BJ)": 54.2, "r²SCAN-D4": 47.0, "LC-ωPBE-D3(BJ)": 54.2, "CCSD(T)": 67.8, "ωB97M-V in C-PCM": 62.2}, "range_over_the_methods_kJ_per_mol": 20.8, "that_range_as_percent_of_ωB97M-V's_barrier": 38, "by_ωB97M-V_it_runs": "from the separate reactants to saddle 1", "its_parts_by_ωB97M-V_kJ_per_mol": {"energy_in_a_vacuum": 20.8, "the_continuum": -21.1, "zero_point_energy": 4.4, "thermal_enthalpy": -2.0, "minus_T_times_entropy": 52.2}, "the_same_rise_by_the_structures'_B3LYP-D4_kJ_per_mol": 62.5}, "rates": [{"celsius": 25, "barrier_by_ωB97M-V_kJ_per_mol": 54.3, "log10_of_the_rate_per_second_with_1_mol_per_L_of_etchant": {"ωB97M-V": 3.3, "PBE0-D3(BJ)": 3.3, "r²SCAN-D4": 4.6, "LC-ωPBE-D3(BJ)": 3.3, "CCSD(T)": 0.9, "ωB97M-V in C-PCM": 1.9}, "log10_of_the_dilute_rate_constant_from_the_separate_reactants_by_ωB97M-V_L_per_mol_s": 3.3}, {"celsius": 80, "barrier_by_ωB97M-V_kJ_per_mol": 64.4, "log10_of_the_rate_per_second_with_1_mol_per_L_of_etchant": {"ωB97M-V": 3.3, "PBE0-D3(BJ)": 3.4, "r²SCAN-D4": 4.4, "LC-ωPBE-D3(BJ)": 3.4, "CCSD(T)": 1.4, "ωB97M-V in C-PCM": 2.2}}], "another_path": {"mechanism": "associative: the centre takes a new group, and the bond breaks afterwards", "points": ["the reactants' complex", {"point": "saddle 3", "what": "Between the two ends of its descents, Si2–F4 forms, H13 moves from F4 to O6, H17 moves from O6 to O7 and H18 moves from O7 to O1.", "unstable_mode_per_cm": "373i", "that_mode_mostly_changes": ["O7–H17", "O6–H17"], "free_energy_at_25_C_kJ_per_mol": {"ωB97M-V": 59.8, "PBE0-D3(BJ)": 58.0, "r²SCAN-D4": 49.7, "LC-ωPBE-D3(BJ)": 60.1, "CCSD(T)": 68.4, "ωB97M-V in C-PCM": 69.1}, "energy_without_thermal_terms_by_ωB97M-V_kJ_per_mol": 10.6, "centre": "Si2", "centre's_charge": 1.07, "centre's_neighbours": [{"atoms": "Si2–P3", "group": "PH₂, which leaves", "length_ang": 2.285, "bond_order": 0.91, "charge": -0.22}, {"atoms": "Si2–O1", "group": "OH", "length_ang": 1.704, "bond_order": 0.67, "charge": -0.88, "hydrogen_bonds_accepted": 1, "angle_from_the_leaving_atom": 123}, {"atoms": "Si2–F4", "group": "F", "length_ang": 1.873, "bond_order": 0.32, "charge": -0.64, "hydrogen_bonds_accepted": 1, "angle_from_the_leaving_atom": 88}, {"atoms": "Si2–H9", "group": "H", "length_ang": 1.538, "bond_order": 0.79, "charge": -0.29, "angle_from_the_leaving_atom": 91}, {"atoms": "Si2–H10", "group": "H", "length_ang": 1.492, "bond_order": 0.86, "charge": -0.22, "angle_from_the_leaving_atom": 117}], "other_changing_bonds": [{"atoms": "O1–H18", "length_ang": 1.584, "bond_order": 0.16}, {"atoms": "F4–H13", "length_ang": 1.501, "bond_order": 0.16}, {"atoms": "O6–H17", "length_ang": 1.155, "bond_order": 0.47}, {"atoms": "O7–H17", "length_ang": 1.271, "bond_order": 0.36}], "other_imaginary_modes_counted_as_real_per_cm": ["79i"]}, {"point": "intermediate 2", "what": "an adduct", "molecules": "SiH₆POF + 3 H₂O", "free_energy_at_25_C_kJ_per_mol": {"ωB97M-V": 11.3, "PBE0-D3(BJ)": 17.3, "r²SCAN-D4": 16.6, "LC-ωPBE-D3(BJ)": 14.8, "CCSD(T)": 14.2, "ωB97M-V in C-PCM": 13.0}, "energy_without_thermal_terms_by_ωB97M-V_kJ_per_mol": -44.3, "centre": "Si2", "centre's_charge": 1.05, "centre's_neighbours": [{"atoms": "Si2–P3", "group": "PH₂, which leaves", "length_ang": 2.277, "bond_order": 0.94, "charge": -0.19}, {"atoms": "Si2–O1", "group": "OH₂", "length_ang": 2.12, "bond_order": 0.29, "charge": -0.74, "hydrogen_bonds_accepted": 0, "angle_from_the_leaving_atom": 88}, {"atoms": "Si2–F4", "group": "F", "length_ang": 1.703, "bond_order": 0.49, "charge": -0.66, "hydrogen_bonds_accepted": 0, "angle_from_the_leaving_atom": 96}, {"atoms": "Si2–H9", "group": "H", "length_ang": 1.478, "bond_order": 0.9, "charge": -0.19, "angle_from_the_leaving_atom": 116}, {"atoms": "Si2–H10", "group": "H", "length_ang": 1.478, "bond_order": 0.89, "charge": -0.19, "angle_from_the_leaving_atom": 121}]}, {"point": "saddle 4", "what": "Between the two ends of its descents, H8 moves from O1 to O6 and H16 moves from O6 to O7.", "unstable_mode_per_cm": "407i", "that_mode_mostly_changes": ["O6–H16", "O7–H16"], "free_energy_at_25_C_kJ_per_mol": {"ωB97M-V": 51.2, "PBE0-D3(BJ)": 50.4, "r²SCAN-D4": 43.2, "LC-ωPBE-D3(BJ)": 49.1, "CCSD(T)": 63.6, "ωB97M-V in C-PCM": 58.4}, "energy_without_thermal_terms_by_ωB97M-V_kJ_per_mol": -3.3, "note": "By ωB97M-V, with the thermal terms, it lies under a neighbouring minimum, and so is no barrier from that side.", "centre": "Si2", "centre's_charge": 1.05, "centre's_neighbours": [{"atoms": "Si2–P3", "group": "PH₂, which leaves", "length_ang": 2.294, "bond_order": 0.9, "charge": -0.23}, {"atoms": "Si2–O1", "group": "OH", "length_ang": 1.81, "bond_order": 0.51, "charge": -0.9, "hydrogen_bonds_accepted": 1, "angle_from_the_leaving_atom": 93}, {"atoms": "Si2–F4", "group": "F", "length_ang": 1.831, "bond_order": 0.38, "charge": -0.67, "hydrogen_bonds_accepted": 1, "angle_from_the_leaving_atom": 87}, {"atoms": "Si2–H9", "group": "H", "length_ang": 1.486, "bond_order": 0.88, "charge": -0.21, "angle_from_the_leaving_atom": 122}, {"atoms": "Si2–H10", "group": "H", "length_ang": 1.486, "bond_order": 0.89, "charge": -0.2, "angle_from_the_leaving_atom": 119}], "other_changing_bonds": [{"atoms": "O1–H8", "length_ang": 1.558, "bond_order": 0.18}, {"atoms": "O6–H8", "length_ang": 1.026, "bond_order": 0.66}, {"atoms": "O6–H16", "length_ang": 1.274, "bond_order": 0.36}, {"atoms": "O7–H16", "length_ang": 1.156, "bond_order": 0.47}]}, "intermediate 1", "saddle 2", "the products' complex"], "barrier_at_25_C_kJ_per_mol": {"ωB97M-V": 59.8, "PBE0-D3(BJ)": 58.0, "r²SCAN-D4": 49.7, "LC-ωPBE-D3(BJ)": 60.1, "CCSD(T)": 68.4, "ωB97M-V in C-PCM": 69.1}}, "net_reaction": {"about": "That bond's reaction with the neutral reagent, between separate molecules in the continuum with no explicit water, each at 1 mol/L but for water, which is pure. Against eight measured equilibria, ωB97M-V's net reactions are 28 kJ/mol (109%) too favourable for the four in which HF replaces a borate's OH, and 6 (47%) off on average for the rest. Against the NBS tables (Wagman et al., J. Phys. Chem. Ref. Data 11, Suppl. 2, 1982), ωB97M-V in SMD hydrates a lone HF 14 kJ/mol (43%) too weakly, and a water 4 kJ/mol (16%) too strongly, which by itself makes the side with HF too high.", "smiles": "F + O[SiH2]P >> O[SiH2]F + P", "free_energy_at_25_C_kJ_per_mol": {"ωB97M-V": -122.3, "PBE0-D3(BJ)": -104.7, "r²SCAN-D4": -118.5, "LC-ωPBE-D3(BJ)": -111.8, "CCSD(T)": -119.6, "ωB97M-V in C-PCM": -125.1}, "energy_without_thermal_terms_by_ωB97M-V_kJ_per_mol": -116.3}, "other_saddles_or_held_points": {"about": "These are the structures' own B3LYP-D4 energies, with no thermal terms, above the reactants' complex. None is on the paths above.", "list": [{"between": ["the products' complex", "an intermediate with the bond whole"], "is_a_saddle": true, "energy_kJ_per_mol": 47.3, "changing_bonds_ang": ["Si–P 2.31", "Si–F 2.38"]}, {"between": ["the reactants' complex", "an intermediate with the bond whole"], "is_a_saddle": true, "energy_kJ_per_mol": 54.0, "changing_bonds_ang": ["P–H 1.59", "O–H 1.39"]}, {"between": ["the reactants' complex", "the products' complex"], "is_a_saddle": true, "energy_kJ_per_mol": 71.8, "changing_bonds_ang": ["Si–P 2.34", "Si–F 1.80", "P–H 1.71", "O–H 1.57", "O–H 1.02", "O–H 1.24"]}]}, "starts_in_the_search": 8604, "series": ["SiH₂(OH) bound to a dopant, in which what changes is the group that leaves", "SiH₂(OH)–PH₂ with each etchant"], "structures_ang": {"the separate cluster": ["O -0.618 0.122 1.534", "Si -0.725 0.323 -0.113", "P 1.170 -0.097 -1.269", "H -0.340 -0.743 1.875", "H -1.784 -0.552 -0.681", "H -1.094 1.745 -0.291", "H 2.025 0.583 -0.359", "H 1.367 -1.383 -0.695"], "the reactants' complex": ["O -0.439 -1.541 0.367", "Si 0.914 -1.412 1.314", "P 1.942 0.571 0.919", "F -0.538 1.599 -2.442", "O -2.420 0.340 0.794", "O -0.848 2.277 -0.161", "O -0.159 -1.102 -2.238", "H -1.779 -0.406 0.711", "H 1.824 -2.563 1.080", "H 0.446 -1.421 2.719", "H 2.980 0.361 1.867", "H 2.689 0.126 -0.204", "H -0.327 -1.414 -0.622", "H -2.631 0.394 1.739", "H -1.469 1.607 0.249", "H -0.671 1.905 -1.460", "H 0.006 2.129 0.291", "H -0.253 -0.133 -2.370", "H 0.734 -1.315 -2.552"], "saddle 1": ["O -2.347 -0.158 0.310", "Si -1.117 1.122 0.230", "P -0.395 0.586 -1.877", "F 0.372 2.318 0.253", "O 2.416 0.838 0.526", "O -0.668 -2.292 0.369", "O 1.802 -1.490 0.747", "H -1.363 -1.581 0.322", "H -0.466 0.541 1.429", "H -2.004 2.299 0.404", "H -1.659 0.260 -2.438", "H -0.355 1.903 -2.403", "H -3.004 -0.156 -0.403", "H 2.964 0.933 -0.272", "H 1.629 1.467 0.417", "H 0.831 -1.744 0.588", "H -0.726 -2.762 -0.478", "H 2.071 -0.305 0.626", "H 2.019 -1.778 1.650"], "intermediate 1": ["O 0.062 1.655 -0.711", "Si 1.486 1.173 0.150", "P 1.201 -0.348 1.835", "F 1.537 -0.217 -0.997", "O -1.822 -0.049 -0.991", "O -0.302 -1.813 -2.057", "O -2.089 -0.939 1.413", "H 0.487 -1.303 -1.752", "H 2.826 1.578 -0.369", "H 1.335 2.353 1.126", "H 1.913 0.303 2.872", "H 2.178 -1.330 1.540", "H -0.306 2.481 -0.360", "H -1.098 0.682 -0.898", "H -1.998 -0.388 -0.040", "H -1.338 -0.809 -1.483", "H -0.263 -1.803 -3.026", "H -2.638 -0.387 1.994", "H -1.171 -0.838 1.754"], "saddle 2": ["O 0.955 1.908 0.254", "Si 1.555 1.382 1.754", "P -0.160 -0.403 1.619", "F 2.770 2.611 1.771", "O -2.992 -1.908 -1.615", "O -0.411 -1.739 -0.998", "O 0.696 0.401 -2.037", "H -1.379 -1.784 -1.261", "H 0.933 1.879 3.006", "H 2.561 0.289 1.808", "H 0.066 -1.233 2.744", "H -1.414 0.125 2.016", "H 1.386 2.721 -0.053", "H -3.150 -2.093 -2.555", "H 0.007 -0.975 -1.512", "H -0.370 -1.310 0.107", "H -3.460 -1.074 -1.447", "H 0.817 0.938 -1.214", "H 1.590 0.265 -2.386"], "the products' complex": ["O -0.137 1.065 1.289", "Si 1.475 1.280 1.343", "P 1.584 0.164 -2.677", "F 2.220 -0.167 1.286", "O -2.444 -1.712 -0.155", "O -1.363 0.665 -0.978", "O -1.505 -1.144 2.375", "H -0.963 -0.367 2.115", "H 1.975 2.032 0.176", "H 1.832 1.866 2.646", "H 2.359 1.275 -3.097", "H 2.596 -0.407 -1.864", "H 1.858 -0.635 -3.818", "H -0.605 0.950 0.396", "H -2.166 -1.597 0.787", "H -1.795 -0.207 -0.790", "H -0.643 0.469 -1.609", "H -0.866 -1.794 2.708", "H -3.413 -1.736 -0.133"], "saddle 3": ["O -0.911 0.144 0.376", "Si 0.140 1.478 0.518", "P 1.973 1.775 -0.815", "F 1.186 0.383 1.622", "O -3.138 0.543 -1.192", "O 2.010 -1.889 0.956", "O -0.138 -2.294 -0.071", "H -1.702 0.331 -0.184", "H -0.704 2.384 -0.392", "H 0.036 2.351 1.723", "H 1.331 1.497 -2.050", "H 2.615 0.514 -0.705", "H 1.794 -0.941 1.259", "H -3.940 0.618 -0.651", "H -3.084 1.392 -1.660", "H 2.706 -1.817 0.279", "H 1.020 -2.187 0.442", "H -0.517 -1.366 0.101", "H -0.676 -2.917 0.445"], "intermediate 2": ["O -0.108 -1.010 0.870", "Si -1.489 -1.825 -0.517", "P -1.225 0.074 -1.745", "F -2.629 -2.562 -1.544", "O 2.385 -0.502 -0.024", "O -0.672 1.580 1.569", "O 1.719 2.143 0.215", "H 0.822 -0.905 0.526", "H -2.387 -1.727 0.653", "H -0.486 -2.910 -0.567", "H -1.416 -0.527 -3.017", "H 0.192 0.048 -1.799", "H 2.251 0.479 0.010", "H 2.454 -0.713 -0.968", "H -0.355 -0.114 1.210", "H -1.472 1.906 1.124", "H -0.772 1.842 2.498", "H 2.300 2.679 0.776", "H 0.886 2.044 0.729"], "saddle 4": ["O -2.149 -0.465 -0.295", "Si -1.238 1.052 0.088", "P 0.088 0.866 -1.775", "F -0.152 2.430 0.612", "O 1.947 0.981 1.524", "O -0.516 -2.355 0.342", "O 1.723 -1.475 0.683", "H -1.200 -1.654 0.037", "H -0.866 0.408 1.374", "H -2.410 1.964 0.055", "H -0.925 0.479 -2.694", "H 0.092 2.234 -2.156", "H -2.539 -0.515 -1.181", "H 1.244 1.599 1.213", "H 2.781 1.352 1.194", "H 0.647 -1.863 0.510", "H -0.477 -3.030 -0.356", "H 2.187 -1.504 -0.172", "H 1.764 -0.504 0.998"]}, "run_times": ["search by a learned potential (OrbMol-v2) plus a model of solvation, 2 runs (11 to 19 atoms): 238 to 1,054 s each on 16 vCPUs (AMD EPYC, Intel Xeon).", "convergence of saddles, with the descents to their ends, by B3LYP-D4 in C-PCM water, in PySCF, 8 runs (19 atoms): 177 to 544 s each on 8 vCPUs (AMD EPYC, Intel Xeon).", "relaxation of the lowest candidates by B3LYP-D4 in C-PCM water, in PySCF, 4 runs (19 atoms): 124 to 229 s each on 8 vCPUs (AMD EPYC).", "vibrations by B3LYP-D4 in C-PCM water, in PySCF, 8 runs (19 atoms): 187 to 305 s each on 16 vCPUs (AMD EPYC, Intel Xeon).", "search by a learned potential (OrbMol-v2) plus a model of solvation, 4 runs (2 to 8 atoms): 11 to 99 s each on 4 vCPUs (AMD EPYC).", "relaxation of the lowest candidates by B3LYP-D4 in C-PCM water, in PySCF, 5 runs (2 to 11 atoms): 12 to 117 s each on 4 vCPUs (AMD EPYC, Intel Xeon).", "vibrations by B3LYP-D4 in C-PCM water, in PySCF, 5 runs (2 to 11 atoms): 7 to 113 s each on 4 vCPUs (AMD EPYC, Intel Xeon).", "def2-TZVPD single points in PySCF, in four functionals in SMD water, and in ωB97M-V also in C-PCM and a vacuum, 13 runs (2 to 19 atoms): 11 to 331 s each on 4 vCPUs (AMD EPYC, Intel Xeon)."]}